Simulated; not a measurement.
{"formula": "Ca2PdAs2", "space_group": "C2/m", "property": "orbital make-up of the electronic states", "method": {"name": "r²SCAN, with Löwdin's projections of the states", "program": "our DFT code", "known_error": "In our tests on 61 crystals, our DFT code and VASP agreed within 0.05 eV on a centre and 1 point on a share nine times in ten, but another choice of orbitals often changes a share by 10 to 60% of itself, and typically moves a centre by 0.1 eV, or by 0.3 for an early metal's d and 0.7 for a metal's p."}, "notes": ["Our DFT code projects the states on free atoms' orbitals, made orthogonal by Löwdin's method, and our own script averages over energy, so counts and shares are approximate.", "A shell's centre is the mean energy of the middle 80% of its filled states, over all its element's atoms, and its marks are the means around their 10% and 90% points. Its count includes its share of the bonds, so a formally empty shell has one too.", "Energies are from the Fermi level, and states are counted down to −12 eV, or −17 for As 4s and As 4p. A shell may have gaps between its marks, so its centre is a mean and needn't be a level. Weight in a distant band can pull a mark far out, and the centre too.", "Densities of states are of both spins, and are converged to about 5%, except beside narrow peaks and in dips. Those at the Fermi level are averaged over about 0.1 eV, so beside a steep edge they take in its tail.", "The rest of the states lies in shells that aren't named, such as most elements' outer s, or in no orbital, as between the atoms. Most metals' empty p shells aren't projected on, so their neighbours' counts and shares take in part of that weight.", "The empty d shell of Ca is projected on for the shares, and not for the counts.", "The d shell of Ca is wide enough to take in part of the neighbours' states, so its weight at the Fermi level can be too high."], "structure": {"cell": {"a": 10.58, "b": 4.385, "c": 10.83, "beta": 117.16}, "sites": [["Ca", "4i", 0.0904, 0, 0.3999], ["Ca", "4i", 0.2981, 0, 0.8596], ["Pd", "4i", 0.4339, 0, 0.1866], ["As", "4i", 0.0333, 0, 0.9034], ["As", "4i", 0.3734, 0, 0.3891]], "relaxed_in": "r²SCAN", "starting_structure": "a calculated one from the Alexandria database"}, "values": {"filled_shells": {"Pd 4d": {"electrons_per_atom": 9.5, "centre_eV": -3.62, "lower_mark_eV": -5.0, "upper_mark_eV": -2.1}, "As 4s": {"electrons_per_atom": 1.7, "centre_eV": -11.69, "lower_mark_eV": -13.1, "upper_mark_eV": -7.9}, "As 4p": {"electrons_per_atom": 4.3, "centre_eV": -3.62, "lower_mark_eV": -5.7, "upper_mark_eV": -1.4}}, "states_at_the_fermi_level_per_eV_per_atom": 0.21, "mean_states_per_eV_per_atom_in_ranges_from_the_fermi_level": {"−1.5 to 0 eV": 0.23, "−0.3 to 0 eV": 0.086, "0 to 0.3 eV": 0.43, "0 to 1.5 eV": 0.49}, "shares_at_the_fermi_level_percent": {"As 4p": 39, "Ca 3d": 31, "Pd 4d": 6, "As 4s": 5, "the rest": 18}, "states_at_the_fermi_level_per_eV_per_atom_of_its_element": {"Ca 3d": 0.16, "Pd 4d": 0.068, "As 4s": 0.029, "As 4p": 0.21}}, "ground_state": {"method": "r²SCAN", "program": "our DFT code", "energy_above_hull_meV_per_atom": 53, "magnetic_order": "none"}, "notes_on_the_results": {"notes": ["Within 1.5 eV of the Fermi level the density of states, per eV and atom and averaged over about 0.1 eV, is highest (0.77) at +0.50 eV. It stays above half of that from +0.08 to +0.88 eV. Within 1.5 eV of the Fermi level it is lowest (0.065) at −0.20 eV."]}, "run_times": {"this_property": ["Our DFT code, r²SCAN single point with density of states, 2 runs (10 atoms, 9×9×9 k-mesh, 17×17×17 k-mesh for the density of states): 92 s to 1.9 min each on 16 vCPUs (AMD EPYC).", "Of these, the runs added for the analysis of the shells (methods run: r²SCAN) used 30 vCPU-minutes.", "Of these, the runs added for the analysis of the Fermi level (methods run: r²SCAN) used 25 vCPU-minutes.", "A calculation may also rest on runs that weren't added for it."]}}